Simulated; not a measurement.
{"formula": "Zr6In2S", "space_group": "Fm-3m", "property": "relaxed structure and formation energy", "method": {"name": "r²SCAN", "program": "dft", "known_error": "On alloys and other crystals with few anions or none in our tests, it missed measured formation enthalpies by 0.05 eV per atom and volumes by 1.5% on average. Its competing phases and elements may have used any of our builds. Put on one zero, their energies agreed within 0.13 meV per atom in nine of ten, but about one magnetic run in fifty ended in another state."}, "notes": ["A learned potential took the relaxation's first steps, and DFT finished it. No distortion of lower symmetry was looked for, except any that an order of spins or orbitals brings, so the crystal may be unstable against one.", "The hull is built from a list of measured and predicted phases of these elements, in the same method. Most of those were relaxed by a learned potential and then loosely by DFT, which in a few left the potential's cell as it was.", "In our tests the cohesive energies of 22 transition metals missed by 0.4 eV per atom on average, and a compound carries its elements' errors in proportion.", "Our list of phases has no other structure of this formula, so none was compared.", "In an intermetallic compound, boride, carbide or silicide of a transition metal, the gap in r²SCAN can be too wide as well as too narrow."], "caution": "Some of these results are doubtful; see the notes after them.", "values": {"formation_energy_eV_per_atom": -0.593, "energy_above_hull_meV_per_atom": 76, "cohesive_energy_eV_per_atom": 5.25, "band_gap_eV": 0.09, "gap_is_direct": false, "least_direct_gap_eV": 0.15, "density_g_per_cm3": 6.67, "volume_Å3_per_atom": 22.38, "magnetic_order": "none", "dimensions_of_bonding": 3, "is_polar": false, "nearest_neighbours_Å": {"Zr–S": 2.48, "Zr–In": 3.29}, "neighbours": {"Zr": "1 S at 2.48 Å, 8 Zr (4 at 3.07 and 4 at 3.51 Å) and 4 In at 3.29 Å", "In": "12 Zr at 3.29 Å [cuboctahedron]", "S": "6 Zr at 2.48 Å [SZr₆ octahedron]"}, "lowest_mixture_of_other_formulas": [{"formula": "Zr3In", "space_group": "Pm-3m", "share_of_atoms": 0.622, "formation_energy_eV_per_atom": -0.298, "structure_is_from": "the Materials Project"}, {"formula": "Zr5In3S", "space_group": "P6_3/mcm", "share_of_atoms": 0.2, "formation_energy_eV_per_atom": -0.768, "structure_is_by_analogy": true}, {"formula": "ZrS", "space_group": "P-6m2", "share_of_atoms": 0.178, "formation_energy_eV_per_atom": -1.859, "structure_is_by_analogy": true}], "energy_above_that_mixture_meV_per_atom": 76}, "structure": {"cell": {"a": 9.305}, "sites": [["Zr", "24e", 0.2671, 0, 0], ["In", "8c", 0.25, 0.25, 0.25], ["S", "4a", 0, 0, 0]], "relaxed_in": "r²SCAN", "before_relaxation": {"source": "a calculated one from the Alexandria database", "space_group": "Fm-3m", "cell": {"a": 9.332}, "sites": [["Zr", "24e", 0.2671, 0, 0], ["In", "8c", 0.25, 0.25, 0.25], ["S", "4a", 0, 0, 0]]}}, "notes_on_the_results": {"notes": ["With a gap as narrow as this crystal's, r²SCAN can put the wrong valley lowest, as it does in Ge.", "The formation energy is relative to ω-Zr (lower in r²SCAN than its usual form), tetragonal In and orthorhombic S₈.", "No moments survive from a start with parallel spins.", "The band gap is indirect, from X to a point near k = (1, 0.25, 0.25). At their nearest, the two edges' k-points lie 0.24 Å⁻¹ apart. The least direct gap lies at a point near k = (1, 0.18, 0.18). Here k is in the reciprocal axes of the conventional cell."]}, "run_times": {"relaxation_and_ground_state": ["The learned potential PET-MAD, first guess at the structure, which DFT may not use (9 atoms): 12 s on 4 vCPUs (AMD EPYC).", "r²SCAN single point, 4 runs (9 atoms): from 5 s (4×4×4 k-mesh, light settings) to 10 s (4×4×4 k-mesh, spin-polarised) on 4 vCPUs (AMD EPYC), summing to 30 s.", "r²SCAN relaxation (9 atoms, 5×5×5 k-mesh, 4 steps): 8 s on 4 vCPUs (AMD EPYC).", "r²SCAN single point with band energies, 5 runs (9 atoms, 5×5×5 k-mesh): from 7 s (bands at 12 k-points) to 11 s (bands at 30 k-points) on 4 vCPUs (AMD EPYC), summing to 40 s.", "Together these used 6.0 vCPU-minutes."]}}